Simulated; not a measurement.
{"material": "amorphous SiO₂/largely crystalline HfO₂ with an oxide layer of 75% Ga and 25% Al", "family": "dipole layers between amorphous silica and largely crystalline hafnia", "design": {"dopant": "Al", "codopant": "Ga", "share": 75}, "added_cations_1e14_per_cm2": {"Al": 1.81, "Ga": 5.44}, "method": "Learned potentials made this structure. NEP89 quenched the two films, and PET-MAD relaxed them, and then, with every mass set to 25 u, melted the middle of the stack at 5000 K, held it at 3200 K for 4.5 ps, cooled it to 1400 K in 9 ps and then to 100 K, and relaxed it. r²SCAN at 500 eV (PAW, Γ point, dipole correction) then relaxed it for up to 12 steps, towards 0.12 eV/Å. Atoms tagged 0 stayed where the potentials put them, and those tagged 2 moved as one body. The undoped stacks' and crystalline oxides' values were calculated beforehand in the DFT code, with the same PAW files. A threshold shift is the vacuum step of a blank, which is the same stack with a layer of HfO₂, less this stack's.", "check_against_measurements": "This method missed its check: for six elements, differences between mean shifts were 0.32 V off, where 0.25 was allowed and predicting no change gives 0.44. That supports a large change's direction, and not its size. The other quantities are unchecked. Measured with Al alone, in other stacks: +40 mV for each 10¹⁴/cm² (Suarez-Segovia et al., IEEE Electron Device Letters), and +0.12 V for 0.56 nm of its oxide (Zheng et al., IEEE Transactions on Electron Devices, 2022). No measured shift was compared for Ga.", "limits": "There is no silicon channel, gate metal or fixed charge, and the layer was put at the interface by hand. The potentials have no explicit long-range electrostatics. PET-MAD's energies favour large dipoles more than r²SCAN's do, so it probably exaggerates differences between layers. The slab's free faces can set its gap. The melt's height is fixed by an assumed volume for each oxide, which the added thickness mostly repeats.", "note": "This is one small glass. Its step scatters from glass to glass by 0.6 to 1.2 V, depending on the layer, so only the mean of many is a prediction. A state's shares are as the DFT code divides it among the atoms, and another division would give other shares.", "zero_of_the_shifts": "The blank only adds HfO₂ to HfO₂, which should shift nothing, yet its vacuum step lies 0.26 ± 0.05 V from that of the stack with no layer, for an unknown cause. So the zero of these shifts is unsure by about that much, and those from the blank were mostly more negative than the measured ones.", "threshold_shift_of_all_cells_V": {"mean": 0.098, "standard_error": 0.073, "cells": 128, "mean_from_the_stack_with_no_layer": 0.363}, "r2SCAN": {"vacuum_step_hafnia_less_silica_eV": -2.441, "slab_gap_eV": 3.779, "highest_filled_state_shares": {"O": 0.95, "Si": 0.02, "Hf": 0.0, "Ga": 0.02, "Al": 0.0}, "lowest_empty_state_shares": {"O": 0.43, "Si": 0.0, "Hf": 0.56, "Ga": 0.0, "Al": 0.0}, "threshold_shift_V": 1.425, "largest_force_left_eV_per_angstrom": 0.104, "dopants": {"Al": {"effective_coordination_number": 4.41, "oxygen_bond_angstrom": 1.811, "share_of_its_oxygens_on_Si": 0.62, "share_of_its_oxygens_on_Hf": 0.5}, "Ga": {"effective_coordination_number": 4.1, "oxygen_bond_angstrom": 1.862, "share_of_its_oxygens_on_Si": 0.6, "share_of_its_oxygens_on_Hf": 0.4}}, "Si_O_Si_bridges": 36, "oxygens_on_one_Si": 24, "O_O_bonds": 0}, "structure_from_the_learned_potentials": {"cell_angstrom": [10.5, 10.5, 29.0], "elements": "O Si O O O Si Si Si Si O O Si O O O O Si O O O O O O Si O Si O O O O O Si O O O O Si O O Si O O Si O Si Si O O O Si Si Si Si O Si Si O Si O O O Si Si O O O O O O O O O O Hf O O O Hf Hf Hf O O O Hf O O O O Hf Hf Hf Hf O Hf Hf O O O O O Hf Hf O O O Hf Hf Hf O O O O O O O Hf O O O O O O O Hf O O Hf Hf Hf O O Hf O O O O Hf O O O O O O Hf O O Ga Ga O O Al Ga O Al Ga Ga Ga O O O O O O O", "tags": "10011101111111000001100011010111011110101011100001010001110100000111000122221112212121111111212211222121222122221112111221121212211122112211221211111111111111111111", "positions_angstrom": [[8.778, 9.96, 17.788], [4.524, 10.298, 6.066], [1.972, 4.996, 6.612], [9.938, 9.1, 13.13], [8.486, 7.038, 13.306], [0.978, 1.98, 11.858], [3.104, 3.962, 7.182], [1.87, 8.086, 18.682], [4.924, 7.329, 13.309], [1.254, 8.85, 10.046], [3.966, 9.962, 14.375], [2.029, 9.943, 10.943], [1.911, 1.636, 13.129], [6.866, 4.685, 11.024], [4.598, 0.019, 7.704], [3.506, 0.895, 5.403], [0.924, 6.164, 7.077], [7.426, 4.479, 6.459], [9.435, 8.549, 8.776], [5.783, 3.897, 16.141], [8.085, 2.515, 10.466], [1.912, 10.171, 7.008], [0.801, 6.593, 8.646], [9.848, 1.529, 6.41], [2.19, 9.375, 12.447], [2.73, 9.01, 13.941], [3.828, 8.836, 5.842], [9.146, 4.863, 11.492], [4.62, 3.964, 6.515], [1.51, 2.49, 15.966], [4.907, 6.337, 9.812], [0.12, 7.795, 9.59], [3.237, 8.404, 8.36], [7.274, 6.226, 15.752], [3.408, 7.485, 13.89], [5.787, 9.514, 17.087], [9.975, 7.576, 12.622], [7.57, 10.186, 7.659], [0.547, 6.46, 13.075], [2.565, 8.672, 6.886], [1.094, 3.523, 11.399], [9.697, 3.078, 6.817], [6.315, 5.359, 16.64], [4.883, 8.047, 11.854], [5.638, 7.652, 10.451], [2.15, 1.126, 6.286], [9.974, 0.565, 7.723], [9.91, 5.659, 6.693], [6.497, 2.114, 7.046], [4.701, 4.756, 9.522], [7.138, 0.727, 6.476], [8.586, 1.195, 11.237], [8.919, 4.444, 7.165], [8.658, 4.427, 8.784], [4.135, 9.626, 8.989], [8.243, 4.098, 10.321], [5.506, 8.922, 9.484], [5.334, 2.994, 14.82], [6.092, 4.233, 8.661], [3.458, 10.289, 10.256], [2.488, 2.455, 7.182], [8.942, 10.105, 8.542], [6.124, 3.7, 7.118], [1.508, 7.546, 6.403], [8.492, 1.073, 5.631], [7.186, 7.401, 10.754], [8.832, 0.139, 10.054], [9.924, 7.37, 10.998], [3.309, 4.565, 8.647], [6.03, 0.002, 5.53], [0.724, 1.404, 5.553], [4.368, 3.916, 10.874], [3.631, 2.619, 21.779], [5.381, 3.736, 22.06], [0.134, 5.146, 21.579], [5.375, 5.106, 23.529], [3.593, 1.183, 17.781], [7.351, 0.14, 19.294], [7.392, 5.906, 19.622], [7.134, 1.152, 23.17], [7.132, 10.396, 21.588], [0.158, 3.628, 18.208], [1.88, 10.356, 23.542], [8.614, 3.041, 18.139], [7.129, 7.87, 21.771], [3.472, 3.744, 17.872], [1.796, 9.087, 19.982], [5.004, 6.16, 17.205], [10.482, 9.76, 16.065], [3.775, 5.059, 19.404], [0.25, 5.137, 19.51], [1.845, 2.38, 17.965], [3.62, 5.146, 21.579], [5.736, 10.069, 15.21], [8.885, 3.734, 22.063], [8.878, 5.109, 23.53], [0.539, 0.705, 17.483], [5.224, 3.722, 19.789], [8.887, 10.357, 23.54], [5.382, 10.357, 23.543], [5.379, 8.987, 22.07], [5.144, 2.446, 18.08], [3.628, 10.395, 21.586], [5.432, 1.554, 15.557], [0.134, 2.619, 21.781], [3.625, 6.398, 23.164], [1.882, 3.737, 22.067], [3.617, 0.001, 19.46], [0.133, 10.397, 21.582], [0.128, 7.871, 21.774], [5.385, 2.299, 23.59], [1.874, 7.55, 23.594], [8.822, 4.255, 19.926], [8.869, 9.265, 20.037], [5.344, 6.394, 19.726], [3.633, 1.15, 23.17], [7.704, 0.528, 12.395], [7.235, 7.581, 18.441], [6.258, 3.13, 13.514], [1.884, 2.299, 23.597], [5.379, 7.547, 23.592], [1.928, 6.49, 18.987], [9.003, 1.42, 19.536], [7.126, 6.4, 23.159], [1.812, 1.126, 19.626], [7.124, 5.145, 21.575], [5.271, 7.94, 18.214], [8.88, 8.987, 22.066], [0.134, 1.148, 23.17], [0.476, 3.79, 14.064], [8.886, 3.131, 16.248], [10.467, 10.484, 19.34], [7.136, 2.62, 21.776], [8.875, 7.549, 23.591], [7.183, 4.735, 17.98], [1.987, 4.055, 19.967], [1.877, 8.987, 22.067], [3.627, 7.87, 21.78], [3.89, 3.559, 14.334], [7.681, 9.622, 14.71], [1.878, 5.107, 23.541], [8.883, 2.3, 23.597], [7.065, 1.767, 17.96], [0.128, 6.401, 23.164], [5.351, 1.076, 19.577], [5.93, 8.027, 14.394], [0.264, 4.754, 12.463], [2.214, 2.951, 14.316], [0.522, 8.603, 17.937], [9.884, 1.613, 12.166], [7.77, 7.72, 14.882], [5.467, 4.143, 12.248], [9.398, 6.569, 19.012], [8.824, 10.405, 13.584], [8.964, 8.056, 17.896], [10.223, 2.553, 15.239], [7.558, 6.146, 11.977], [5.668, 5.88, 13.009], [1.562, 9.148, 15.079], [5.314, 9.144, 19.885], [9.818, 0.757, 14.843], [1.287, 0.861, 10.741], [3.281, 8.669, 18.112], [9.241, 8.045, 16.022]]}, "structure_after_r2SCAN": {"cell_angstrom": [10.5, 10.5, 29.0], "elements": "O Si O O O Si Si Si Si O O Si O O O O Si O O O O O O Si O Si O O O O O Si O O O O Si O O Si O O Si O Si Si O O O Si Si Si Si O Si Si O Si O O O Si Si O O O O O O O O O O Hf O O O Hf Hf Hf O O O Hf O O O O Hf Hf Hf Hf O Hf Hf O O O O O Hf Hf O O O Hf Hf Hf O O O O O O O Hf O O O O O O O Hf O O Hf Hf Hf O O Hf O O O O Hf O O O O O O Hf O O Ga Ga O O Al Ga O Al Ga Ga Ga O O O O O O O", "tags": "10011101111111000001100011010111011110101011100001010001110100000111000122221112212121111111212211222121222122221112111221121212211122112211221211111111111111111111", "positions_angstrom": [[8.951, 9.724, 17.578], [4.524, 10.298, 6.066], [1.972, 4.996, 6.612], [10.035, 8.996, 13.122], [8.555, 6.95, 13.235], [1.005, 1.945, 11.73], [3.104, 3.962, 7.182], [2.051, 7.819, 18.444], [5.012, 7.22, 13.291], [1.278, 8.774, 10.069], [4.09, 9.81, 14.349], [2.04, 9.896, 10.928], [1.991, 1.599, 12.959], [6.898, 4.656, 10.98], [4.598, 0.019, 7.704], [3.506, 0.895, 5.403], [0.924, 6.164, 7.077], [7.426, 4.479, 6.459], [9.435, 8.549, 8.776], [5.972, 3.681, 15.978], [8.046, 2.468, 10.444], [1.912, 10.171, 7.008], [0.801, 6.593, 8.646], [9.848, 1.529, 6.41], [2.278, 9.317, 12.419], [2.836, 8.89, 13.885], [3.828, 8.836, 5.842], [9.185, 4.786, 11.46], [4.62, 3.964, 6.515], [1.639, 2.318, 15.776], [4.906, 6.327, 9.827], [0.117, 7.779, 9.572], [3.237, 8.404, 8.36], [7.371, 6.039, 15.624], [3.487, 7.354, 13.84], [6.006, 9.367, 17.061], [10.04, 7.482, 12.575], [7.57, 10.186, 7.659], [0.637, 6.383, 12.988], [2.565, 8.672, 6.886], [1.137, 3.475, 11.238], [9.697, 3.078, 6.817], [6.476, 5.12, 16.517], [5.002, 8.01, 11.882], [5.672, 7.633, 10.431], [2.15, 1.126, 6.286], [9.974, 0.565, 7.723], [9.91, 5.659, 6.693], [6.497, 2.114, 7.046], [4.703, 4.749, 9.512], [7.138, 0.727, 6.476], [8.6, 1.178, 11.225], [8.919, 4.444, 7.165], [8.658, 4.427, 8.784], [4.135, 9.626, 8.989], [8.263, 4.042, 10.297], [5.5, 8.916, 9.491], [5.462, 2.82, 14.67], [6.092, 4.233, 8.661], [3.459, 10.291, 10.254], [2.488, 2.455, 7.182], [8.942, 10.105, 8.542], [6.124, 3.7, 7.118], [1.508, 7.546, 6.403], [8.492, 1.073, 5.631], [7.227, 7.374, 10.688], [8.845, 0.113, 10.059], [9.917, 7.312, 10.964], [3.309, 4.565, 8.647], [6.03, 0.002, 5.53], [0.724, 1.404, 5.553], [4.383, 3.893, 10.857], [3.836, 2.319, 21.559], [5.586, 3.436, 21.84], [0.34, 4.846, 21.358], [5.58, 4.806, 23.309], [3.737, 0.876, 17.552], [7.512, -0.142, 19.03], [7.604, 5.655, 19.446], [7.339, 0.853, 22.95], [7.337, 10.096, 21.368], [0.337, 3.338, 18.03], [2.085, 10.056, 23.322], [8.789, 2.788, 17.964], [7.334, 7.57, 21.551], [3.666, 3.44, 17.642], [2.013, 8.783, 19.771], [5.131, 5.841, 17.129], [10.53, 9.582, 15.884], [4.007, 4.771, 19.155], [0.47, 4.864, 19.292], [2.018, 2.108, 17.756], [3.825, 4.846, 21.359], [5.867, 9.894, 15.164], [9.09, 3.434, 21.843], [9.083, 4.809, 23.31], [0.676, 0.489, 17.292], [5.422, 3.443, 19.56], [9.092, 10.057, 23.32], [5.587, 10.057, 23.323], [5.584, 8.687, 21.85], [5.306, 2.126, 17.804], [3.833, 10.095, 21.366], [5.535, 1.399, 15.468], [0.339, 2.319, 21.561], [3.83, 6.098, 22.944], [2.087, 3.437, 21.847], [3.791, -0.285, 19.232], [0.338, 10.097, 21.362], [0.333, 7.571, 21.554], [5.59, 1.999, 23.37], [2.079, 7.25, 23.374], [9.024, 3.989, 19.73], [9.074, 8.962, 19.803], [5.558, 6.143, 19.569], [3.838, 0.85, 22.95], [7.759, 0.465, 12.392], [7.427, 7.331, 18.253], [6.367, 2.96, 13.361], [2.089, 1.999, 23.377], [5.584, 7.247, 23.372], [2.1, 6.22, 18.734], [9.167, 1.14, 19.353], [7.332, 6.1, 22.939], [1.996, 0.835, 19.425], [7.329, 4.845, 21.354], [5.466, 7.67, 18.061], [9.085, 8.687, 21.846], [0.339, 0.848, 22.95], [0.602, 3.736, 13.948], [9.019, 2.969, 16.08], [10.646, 10.236, 19.148], [7.341, 2.32, 21.556], [9.08, 7.249, 23.371], [7.376, 4.501, 17.814], [2.203, 3.786, 19.742], [2.082, 8.687, 21.847], [3.832, 7.57, 21.56], [4.027, 3.426, 14.222], [7.813, 9.471, 14.671], [2.083, 4.807, 23.32], [9.088, 2.0, 23.377], [7.256, 1.507, 17.751], [0.333, 6.101, 22.944], [5.519, 0.789, 19.335], [6.02, 7.887, 14.409], [0.341, 4.69, 12.344], [2.328, 2.884, 14.159], [0.691, 8.37, 17.745], [9.91, 1.65, 12.107], [7.882, 7.554, 14.829], [5.539, 4.064, 12.187], [9.596, 6.296, 18.837], [8.891, 10.29, 13.512], [9.182, 7.81, 17.766], [10.359, 2.428, 15.052], [7.612, 6.111, 11.891], [5.749, 5.78, 12.987], [1.678, 8.998, 15.016], [5.489, 8.857, 19.703], [9.924, 0.639, 14.715], [1.228, 0.765, 10.664], [3.476, 8.386, 17.882], [9.375, 7.803, 15.886]]}, "run_times": ["melt and quench of 2 cells with the learned potential PET-MAD, 64 runs (164 atoms): 2,758 to 4,999 s each on 4 vCPUs (AMD EPYC, Intel Xeon).", "r²SCAN relaxation, 128 runs (164 atoms): 114 to 558 s each on 16 vCPUs (AMD EPYC, Intel Xeon).", "HSE06 single point, 4 runs (164 atoms): 427 to 525 s each on 16 vCPUs (AMD EPYC)."]}